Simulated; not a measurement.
{"formula": "AgZnGaAl2", "space_group": "P2_1/m", "property": "relaxed structure and formation energy", "method": {"name": "r²SCAN", "program": "dft", "known_error": "On alloys and other crystals with few anions or none in our tests, it missed measured formation enthalpies by 0.05 eV per atom and volumes by 1.5% on average. Its competing phases and elements may have used any of our builds. Put on one zero, their energies agreed within 0.13 meV per atom in nine of ten, but about one magnetic run in fifty ended in another state."}, "notes": ["A learned potential took the relaxation's first steps, and DFT finished it. No distortion of lower symmetry was looked for, except any that an order of spins or orbitals brings, so the crystal may be unstable against one.", "The hull is built from a list of measured and predicted phases of these elements, in the same method. Most of those were relaxed by a learned potential and then loosely by DFT, which in a few left the potential's cell as it was.", "In our tests the cohesive energies of 22 transition metals missed by 0.4 eV per atom on average, and a compound carries its elements' errors in proportion.", "The states at the Fermi level are averaged over about 0.1 eV.", "A label such as Al1 counts that element's sites, in the structure's order.", "The formation energy is relative to fcc Ag, hcp Zn, α-Ga and fcc Al.", "Our list of phases has no other structure of this formula, so none was compared."], "values": {"formation_energy_eV_per_atom": 0.07, "energy_above_hull_meV_per_atom": 93, "cohesive_energy_eV_per_atom": 2.8, "band_gap_eV": 0.0, "states_at_fermi_level_per_eV_per_atom": 0.28, "unenhanced_sommerfeld_coefficient_mJ_per_K2_per_mol_of_atoms": 0.65, "density_g_per_cm3": 5.84, "volume_Å3_per_atom": 16.88, "magnetic_order": "none", "dimensions_of_bonding": 3, "is_polar": false, "nearest_neighbours_Å": {"Zn–Ga": 2.6, "Ag–Al": 2.68, "Zn–Al": 2.68}, "neighbours": {"Ag": "4 Al (1 at 2.68, 2 at 2.69 and 1 at 2.87 Å), 3 Zn (1 at 2.73 and 2 at 2.74 Å) and 4 Ag at 2.92 Å", "Zn": "1 Ga at 2.60 Å, 3 Al (1 at 2.68 and 2 at 2.70 Å), 3 Ag (1 at 2.73 and 2 at 2.74 Å) and 2 Zn at 2.92 Å", "Ga": "1 Zn at 2.60 Å, 4 Ga (2 at 2.70 and 2 at 2.92 Å) and 4 Al (2 at 2.70, 1 at 2.73 and 1 at 2.90 Å)", "Al1": "1 Zn at 2.68 Å, 1 Ag at 2.68 Å, 3 Ga (2 at 2.70 and 1 at 2.73 Å) and 6 Al (2 at 2.92, 2 at 2.96 and 2 at 3.00 Å)", "Al2": "3 Ag (2 at 2.69 and 1 at 2.87 Å), 2 Zn at 2.70 Å, 1 Ga at 2.90 Å and 6 Al (2 at 2.92, 2 at 3.00 and 2 at 3.20 Å) [distorted anticuboctahedron]"}, "lowest_mixture_of_other_formulas": [{"formula": "AgZn2", "space_group": "Fd-3m", "share_of_atoms": 0.3, "formation_energy_eV_per_atom": -0.048, "structure_is_by_analogy": true}, {"formula": "Al", "share_of_atoms": 0.3}, {"formula": "AgAl", "space_group": "Pmmn", "share_of_atoms": 0.2, "formation_energy_eV_per_atom": -0.043, "structure_is_from": "Alexandria"}, {"formula": "Ga", "share_of_atoms": 0.2}], "energy_above_that_mixture_meV_per_atom": 93}, "structure": {"cell": {"a": 6.577, "b": 2.918, "c": 9.026, "beta": 102.95}, "sites": [["Ag", "2e", 0.1647, 0.25, 0.4494], ["Zn", "2e", 0.7616, 0.25, 0.287], ["Ga", "2e", 0.6692, 0.25, 0.9912], ["Al", "2e", 0.0782, 0.25, 0.1443], ["Al", "2e", 0.5605, 0.25, 0.6616]], "relaxed_in": "r²SCAN", "before_relaxation": {"source": "a calculated one from the Alexandria database", "space_group": "P2_1/m", "cell": {"a": 6.557, "b": 3.042, "c": 9.054, "beta": 104.2}, "sites": [["Ag", "2e", 0.1628, 0.25, 0.4501], ["Zn", "2e", 0.7512, 0.25, 0.2799], ["Ga", "2e", 0.6576, 0.25, 0.9718], ["Al", "2e", 0.069, 0.25, 0.141], ["Al", "2e", 0.5647, 0.25, 0.6546]]}}, "notes_on_the_results": {"notes": ["No lower state came from starting with parallel spins."]}, "run_times": {"relaxation_and_ground_state": ["The learned potential PET-MAD, first guess at the structure, which DFT may not use (10 atoms): 12 s on 4 vCPUs (AMD EPYC).", "r²SCAN single point, 2 runs (10 atoms): 11 s (60 k-points, spin-polarised) and 11 s (180 k-points, light settings) on 4 vCPUs (Intel Xeon).", "r²SCAN single point, 3 runs (10 atoms): from 5 s (180 k-points, spin-polarised, light settings) to 14 s (528 k-points) on 16 vCPUs (Intel Xeon), summing to 27 s.", "r²SCAN relaxation, 2 runs (10 atoms): 24 s (216 k-points, 12 steps) and 46 s (528 k-points, 6 steps) on 16 vCPUs (Intel Xeon).", "r²SCAN single point with band energies (10 atoms, 270 k-points, bands at 360 k-points): 10 s on 16 vCPUs (AMD EPYC).", "Together these used 31 vCPU-minutes."]}}